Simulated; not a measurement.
{"formula": "C6H6IKO4S", "space_group": "P2_1/c", "property": "orbital make-up of the electronic states", "method": {"name": "r²SCAN+rVV10, with Löwdin's projections of the states", "program": "our DFT code", "known_error": "In our tests on 61 crystals, our DFT code and VASP agreed within 0.05 eV on a centre and 1 point on a share nine times in ten, but another choice of orbitals often changes a share by 10 to 60% of itself, and typically moves a centre by 0.1 eV, or by 0.3 for an early metal's d and 0.7 for a metal's p."}, "notes": ["Our DFT code projects the states on free atoms' orbitals, made orthogonal by Löwdin's method, and our own script averages over energy, so counts and shares are approximate.", "A shell's centre is the mean energy of the middle 80% of its filled states, over all its element's atoms, and its marks are the means around their 10% and 90% points. Its count includes its share of the bonds, so a formally empty shell has one too.", "Energies are from the valence-band top, and states are counted down to −12 eV, or −17 for K 3p. A shell may have gaps between its marks, so its centre is a mean and needn't be a level. Weight in a distant band can pull a mark far out, and the centre too.", "The shares of the highest filled and the lowest empty state are means over any states that are degenerate with them. Those within 0.3 eV can differ, since a flatter band nearby can outweigh that state.", "The rest of the states lies in shells that aren't named, such as most elements' outer s, or in no orbital, as between the atoms. Most metals' empty p shells aren't projected on, so their neighbours' counts and shares take in part of that weight.", "These states are calculated without spin–orbit coupling, which would split I 5p.", "The remaining notes are on the crystal's structure and ground state.", "The gap in r²SCAN+rVV10 is typically 20 to 30% too narrow, by our tests.", "With spin–orbit coupling a gap in r²SCAN+rVV10 is usually too narrow, so it needn't be nearer the real one than the gap without."], "caution": "Some of these results are doubtful; see the notes after them.", "structure": {"cell": {"a": 13.673, "b": 8.77, "c": 8.052, "beta": 92.24}, "sites": [["K", "4e", 0.0138, 0.1958, 0.459], ["H", "4e", 0.2006, 0.0328, 0.6206], ["H", "4e", 0.1367, 0.5147, 0.2638], ["H", "4e", 0.2209, 0.7123, 0.8995], ["H", "4e", 0.3922, 0.7527, 1.0044], ["H", "4e", 0.4919, 0.0657, 0.1443], ["H", "4e", 0.4723, 0.1131, 0.6258], ["C", "4e", 0.2597, 0.5495, 0.7155], ["C", "4e", 0.2808, 0.6521, 0.8445], ["C", "4e", 0.3364, 0.0284, 0.1431], ["C", "4e", 0.3769, 0.6747, 0.9021], ["C", "4e", 0.4326, 0.0047, 0.2001], ["C", "4e", 0.4526, 0.5965, 0.8298], ["O", "4e", 0.0776, 0.6097, 0.7684], ["O", "4e", 0.1204, 0.1475, 0.1853], ["O", "4e", 0.12, 0.5611, 0.4837], ["O", "4e", 0.1385, 0.513, 0.143], ["S", "4e", 0.1341, 0.5156, 0.658], ["I", "4e", 0.315, 0.1845, 0.9458]], "relaxed_in": "r²SCAN+rVV10", "starting_structure": "a measured one from the Crystallography Open Database"}, "values": {"filled_shells": {"K 3p": {"electrons_per_atom": 6.0, "centre_eV": -10.91, "lower_mark_eV": -11.1, "upper_mark_eV": -10.6}, "H 1s": {"electrons_per_atom": 0.6, "centre_eV": -5.72, "lower_mark_eV": -9.2, "upper_mark_eV": -3.0}, "C 2p": {"electrons_per_atom": 2.9, "centre_eV": -4.38, "lower_mark_eV": -9.2, "upper_mark_eV": -0.8}, "O 2p": {"electrons_per_atom": 4.9, "centre_eV": -2.98, "lower_mark_eV": -6.8, "upper_mark_eV": -0.8}, "S 3p": {"electrons_per_atom": 1.5, "centre_eV": -6.49, "lower_mark_eV": -10.2, "upper_mark_eV": -4.3}, "I 5p": {"electrons_per_atom": 4.9, "centre_eV": -1.28, "lower_mark_eV": -4.2, "upper_mark_eV": -0.2}}, "shares_within_0.3_eV_of_the_valence_band_top_percent": {"I 5p": 55, "C 2p": 33, "O 2p": 11, "the rest": 1}, "shares_within_0.3_eV_of_the_conduction_band_bottom_percent": {"C 2p": 70, "I 5p": 11, "O 2p": 2, "H 1s": 2, "S 3p": 1, "the rest": 13}, "shares_of_the_highest_filled_state_percent": {"I 5p": 65, "C 2p": 31, "O 2p": 4}, "shares_of_the_lowest_empty_state_percent": {"C 2p": 83, "I 5p": 4, "O 2p": 3, "S 3p": 1, "H 1s": 1, "the rest": 8}}, "ground_state": {"method": "r²SCAN+rVV10", "program": "our DFT code", "energy_above_hull_meV_per_atom": 209, "magnetic_order": "none"}, "notes_on_the_results": {"notes": ["What a shell has below the lowest energy that is counted, as in the 2s bands of N, O and F, is left out, so its count can be short. That limit may run through a band here, so the marks and centres of S 3p may depend on it.", "The highest energy at which K 3p holds most of the states is −10.76 eV, with no empty range between that and the next filled states.", "The remaining notes are on the crystal's structure and ground state.", "Its volume ends 6% smaller than in the measured structure from which it began. The calculation leaves out thermal and zero-point expansion.", "The ground state's band edges weren't searched for again with spin–orbit coupling, so its gap with that may be too wide."]}, "run_times": {"this_property": ["Our DFT code, r²SCAN+rVV10 single point with density of states (76 atoms, 3×3×3 k-mesh, 196-point k-mesh for the density of states): 2.7 min on 16 vCPUs (AMD EPYC)."]}}